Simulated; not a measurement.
{"material": "amorphous SiO₂/largely crystalline HfO₂ with an oxide layer of 50% Be and 50% Ho, at 10.9×10¹⁴ cations/cm²", "family": "thinner and thicker dipole layers between amorphous silica and largely crystalline hafnia", "design": {"dopant": "Ho", "codopant": "Be", "share": 50, "cations": 12}, "added_cations_1e14_per_cm2": {"Be": 5.44, "Ho": 5.44}, "method": "Learned potentials made this structure. NEP89 quenched the two films, and PET-MAD relaxed them, and then, with every mass set to 25 u, melted the middle of the stack at 5000 K, held it at 3200 K for 4.5 ps, cooled it to 1400 K in 9 ps and then to 100 K, and relaxed it. r²SCAN in our DFT code at 500 eV (PAW, Γ point, dipole correction) then relaxed it for up to 12 steps, towards 0.12 eV/Å. Atoms tagged 0 stayed where the potentials put them, and those tagged 2 moved as one body. The undoped stacks' and crystalline oxides' values were calculated beforehand in our DFT code, with the same PAW files. A threshold shift is the vacuum step of a blank, which is the same stack with a layer of HfO₂, less this stack's. The learned potential is poor for open 4f shells, so it melted Y in place of Ho, and only the DFT relaxation tells the two apart. There Ho is trivalent, with its 4f electrons held in the core, so their levels are left out of the gap. The blank's layer has as many cations as this one. What HSE06 adds to the blank is taken from a blank with eight. No cell was tested for whether bonds still join the silica to the hafnia.", "check_against_measurements": "At this dose the method failed its check. With La, Al and Y, mean shifts from the blank were 0.37 V off, where predicting no shift gives 0.29, though the three came out in the measured order. From the stack with no layer, which wasn't the check's zero, they were 0.20 V off. The measured values were interpolated or scaled from other doses, and the other elements and quantities are unchecked at this one. No measured shift was compared for Be. No measured shift was compared for Ho.", "limits": "There is no silicon channel, gate metal or fixed charge, and the layer was put at the interface by hand. The potentials have no explicit long-range electrostatics. PET-MAD's energies favour large dipoles more than r²SCAN's do, so it probably exaggerates differences between layers. The slab's free faces can set its gap. The melt's height is fixed by an assumed volume for each oxide, which the added thickness mostly repeats.", "note": "This is one small glass. Its step scatters from glass to glass by 0.6 to 1.2 V, depending on the layer, so only the mean of many is a prediction. A state's shares are as our DFT code divides it among the atoms, and another division would give other shares.", "caution": "Some of these results are doubtful; see the notes after them.", "zero_of_the_shifts": "The blank only adds HfO₂ to HfO₂, which should shift nothing, yet its vacuum step lies 0.41 ± 0.05 V from that of the stack with no layer, for an unknown cause. So the zero of these shifts is unsure by about that much, and those from the blank were mostly more negative than the measured ones. This layer's mean shift is negative from the blank and positive from the stack with no layer, so the calculation doesn't show which way it moves a threshold.", "threshold_shift_of_all_cells_V": {"mean": -0.375, "standard_error": 0.075, "cells": 128, "mean_from_the_stack_with_no_layer": 0.035}, "r2SCAN": {"vacuum_step_hafnia_less_silica_eV": -0.291, "slab_gap_eV": 4.414, "highest_filled_state_shares": {"O": 0.94, "Si": 0.0, "Hf": 0.05, "Ho": 0.0, "Be": 0.02}, "lowest_empty_state_shares": {"O": 0.51, "Si": 0.07, "Hf": 0.35, "Ho": 0.07, "Be": 0.01}, "threshold_shift_V": -1.107, "largest_force_left_eV_per_angstrom": 0.093, "dopants": {"Be": {"effective_coordination_number": 3.39, "oxygen_bond_angstrom": 1.594, "share_of_its_oxygens_on_Si": 0.28, "share_of_its_oxygens_on_Hf": 0.78}, "Ho": {"effective_coordination_number": 5.32, "oxygen_bond_angstrom": 2.256, "share_of_its_oxygens_on_Si": 0.31, "share_of_its_oxygens_on_Hf": 0.77}}, "Si_O_Si_bridges": 42, "oxygens_on_one_Si": 12, "O_O_bonds": 0}, "structure_from_the_learned_potentials": {"cell_angstrom": [10.5, 10.5, 29.0], "elements": "O Si O O O Si Si Si Si O O Si O O Si O O Si O O O Si O O O O O Si Si Si O O O O O Si O Si O Si O O O Si Si O O O Si Si O O Si O Si O O O O O O Si O O Si O O O O O O Si Hf O O Hf O Hf O Hf O O Hf O Hf O O O O O Hf Hf Hf O O Hf O O O Hf O Hf O Hf O O O O Hf Hf Hf Hf O Hf O O O Hf O O O O O Hf O Hf O O O O Hf O O O O Hf O O O O O Hf O O Ho O Ho Ho Be O Ho Be O O O O Be Ho Ho O O Be O Be O O O Be O O O", "tags": "000101101000011110101101111000110100010111000001100111101000011001010111222211211122221111112221221122221111221112222112212122111112211121222211111111111111111111111111111", "positions_angstrom": [[9.705, 2.914, 5.282], [5.353, 4.503, 6.693], [2.316, 9.972, 5.807], [6.118, 3.462, 10.438], [0.91, 6.389, 7.622], [0.459, 10.308, 14.542], [7.138, 8.217, 12.284], [0.956, 6.766, 6.023], [2.703, 8.455, 10.67], [6.154, 0.969, 7.888], [7.594, 1.298, 5.72], [10.492, 2.656, 8.432], [0.578, 3.699, 7.337], [7.583, 8.334, 10.682], [6.864, 3.213, 11.86], [1.63, 7.387, 9.976], [2.416, 9.851, 9.912], [9.18, 1.547, 6.058], [5.713, 10.396, 10.12], [6.654, 5.392, 6.313], [0.177, 4.698, 12.159], [3.341, 1.721, 11.235], [1.204, 1.643, 8.81], [7.367, 1.495, 17.926], [8.273, 7.814, 13.343], [6.951, 1.592, 11.917], [10.043, 3.39, 9.791], [7.882, 5.614, 7.319], [3.874, 9.891, 6.343], [2.011, 6.292, 8.808], [2.275, 8.348, 12.225], [6.54, 6.201, 9.942], [5.508, 2.968, 6.176], [2.362, 5.745, 12.302], [10.183, 0.298, 5.709], [0.75, 9.684, 6.272], [4.953, 0.424, 5.64], [7.996, 7.095, 9.679], [9.308, 1.839, 7.657], [3.023, 4.826, 11.105], [10.486, 10.492, 10.399], [3.135, 3.285, 11.584], [0.666, 5.363, 5.2], [6.073, 1.426, 6.322], [3.725, 6.947, 6.506], [9.153, 5.271, 6.474], [5.13, 4.514, 8.314], [2.219, 4.929, 9.665], [9.831, 3.573, 11.404], [10.303, 4.247, 6.015], [4.221, 5.457, 6.048], [10.479, 10.138, 12.97], [1.112, 0.054, 9.214], [1.956, 1.065, 11.77], [6.309, 4.638, 9.398], [3.804, 10.355, 7.907], [10.074, 2.092, 12.044], [2.442, 7.147, 5.57], [4.506, 8.368, 6.268], [0.769, 9.697, 7.905], [0.193, 8.203, 5.806], [5.931, 0.375, 11.658], [5.896, 7.136, 12.322], [7.91, 7.113, 7.969], [4.909, 0.551, 8.857], [4.231, 7.992, 10.67], [7.689, 4.542, 8.54], [3.954, 1.62, 9.725], [3.37, 6.848, 8.102], [4.436, 0.916, 12.232], [9.35, 6.546, 10.277], [0.353, 0.717, 11.823], [0.871, 6.507, 23.361], [0.863, 2.505, 21.793], [0.871, 5.03, 21.978], [4.369, 1.253, 23.374], [4.786, 8.889, 17.857], [4.573, 7.91, 19.638], [2.621, 5.356, 23.794], [2.875, 10.282, 18.157], [9.59, 1.346, 19.312], [4.028, 5.663, 14.384], [6.119, 3.916, 22.267], [6.121, 0.105, 23.8], [0.868, 1.25, 23.373], [7.867, 10.284, 21.979], [7.859, 9.32, 17.324], [2.352, 1.304, 19.434], [2.121, 6.032, 16.278], [8.317, 3.826, 18.012], [7.958, 2.696, 19.59], [6.151, 10.386, 17.514], [7.87, 6.506, 23.364], [4.366, 7.754, 21.786], [0.869, 10.285, 21.972], [0.749, 2.548, 19.636], [2.618, 2.547, 23.748], [7.864, 2.506, 21.788], [4.522, 2.966, 15.356], [1.022, 7.843, 15.998], [6.122, 7.796, 23.741], [7.868, 1.255, 23.372], [4.37, 10.281, 21.985], [2.619, 3.915, 22.272], [9.592, 3.851, 20.198], [6.361, 8.641, 20.119], [9.338, 1.722, 16.439], [9.077, 5.79, 16.304], [6.119, 9.168, 22.269], [9.618, 9.171, 22.258], [5.801, 4.39, 14.92], [3.937, 7.112, 12.989], [0.827, 6.221, 19.291], [4.37, 6.501, 23.369], [2.613, 7.799, 23.739], [9.612, 2.551, 23.75], [7.865, 7.756, 21.779], [0.642, 8.196, 19.385], [2.594, 3.752, 20.184], [9.62, 5.361, 23.792], [4.368, 5.03, 21.978], [4.767, 0.697, 18.877], [9.62, 7.802, 23.729], [4.213, 2.466, 19.637], [4.366, 2.502, 21.788], [2.618, 9.167, 22.264], [0.762, 10.038, 18.203], [0.699, 3.751, 18.094], [5.707, 0.02, 15.683], [8.274, 6.604, 19.265], [9.532, 5.508, 18.342], [9.62, 0.107, 23.789], [6.12, 5.355, 23.792], [9.431, 8.851, 20.124], [3.874, 3.314, 17.863], [9.414, 0.122, 17.614], [2.615, 0.104, 23.792], [6.274, 6.337, 15.732], [7.869, 5.034, 21.976], [0.872, 7.756, 21.775], [6.116, 2.547, 23.743], [9.617, 3.918, 22.273], [6.065, 3.319, 20.076], [10.253, 7.65, 17.547], [0.204, 6.925, 12.015], [2.498, 8.456, 17.172], [4.269, 7.141, 16.329], [8.103, 7.605, 15.695], [7.962, 7.866, 20.141], [0.576, 6.841, 14.229], [1.543, 4.927, 14.363], [3.864, 2.423, 16.606], [3.222, 0.964, 16.574], [10.29, 3.818, 15.086], [8.288, 3.916, 11.705], [4.46, 5.492, 11.017], [10.327, 2.335, 15.416], [2.449, 5.039, 18.33], [3.862, 0.074, 14.627], [4.264, 6.338, 18.562], [9.95, 9.515, 15.589], [8.045, 2.678, 16.87], [1.818, 9.473, 14.807], [8.953, 4.426, 15.589], [0.782, 1.359, 14.755], [7.57, 3.609, 15.598], [4.187, 8.388, 14.454], [5.283, 6.785, 10.796], [6.088, 3.904, 13.058], [2.71, 8.869, 19.94], [6.42, 9.666, 12.591]]}, "structure_after_r2SCAN": {"cell_angstrom": [10.5, 10.5, 29.0], "elements": "O Si O O O Si Si Si Si O O Si O O Si O O Si O O O Si O O O O O Si Si Si O O O O O Si O Si O Si O O O Si Si O O O Si Si O O Si O Si O O O O O O Si O O Si O O O O O O Si Hf O O Hf O Hf O Hf O O Hf O Hf O O O O O Hf Hf Hf O O Hf O O O Hf O Hf O Hf O O O O Hf Hf Hf Hf O Hf O O O Hf O O O O O Hf O Hf O O O O Hf O O O O Hf O O O O O Hf O O Ho O Ho Ho Be O Ho Be O O O O Be Ho Ho O O Be O Be O O O Be O O O", "tags": "000101101000011110101101111000110100010111000001100111101000011001010111222211211122221111112221221122221111221112222112212122111112211121222211111111111111111111111111111", "positions_angstrom": [[9.705, 2.914, 5.282], [5.353, 4.503, 6.693], [2.316, 9.972, 5.807], [6.226, 3.331, 10.342], [0.91, 6.389, 7.622], [0.358, 10.169, 14.479], [7.055, 8.132, 12.306], [0.956, 6.766, 6.023], [2.692, 8.445, 10.644], [6.154, 0.969, 7.888], [7.594, 1.298, 5.72], [10.492, 2.656, 8.432], [0.578, 3.699, 7.337], [7.59, 8.268, 10.731], [6.856, 3.118, 11.822], [1.607, 7.39, 9.95], [2.434, 9.842, 9.886], [9.18, 1.547, 6.058], [5.687, 10.35, 10.105], [6.654, 5.392, 6.313], [0.211, 4.62, 12.08], [3.318, 1.682, 11.221], [1.204, 1.643, 8.81], [7.133, 1.315, 17.663], [8.087, 7.734, 13.445], [6.957, 1.497, 11.918], [9.994, 3.356, 9.785], [7.882, 5.614, 7.319], [3.874, 9.891, 6.343], [2.011, 6.292, 8.808], [2.25, 8.359, 12.192], [6.554, 6.168, 9.944], [5.508, 2.968, 6.176], [2.364, 5.736, 12.132], [10.183, 0.298, 5.709], [0.75, 9.684, 6.272], [4.953, 0.424, 5.64], [7.995, 7.062, 9.681], [9.308, 1.839, 7.657], [3.033, 4.761, 11.001], [10.489, 10.453, 10.36], [3.051, 3.239, 11.548], [0.666, 5.363, 5.2], [6.073, 1.426, 6.322], [3.725, 6.947, 6.506], [9.153, 5.271, 6.474], [5.13, 4.514, 8.314], [2.184, 4.892, 9.592], [9.809, 3.492, 11.404], [10.303, 4.247, 6.015], [4.221, 5.457, 6.048], [10.452, 10.004, 12.886], [1.124, 0.053, 9.202], [1.956, 0.985, 11.786], [6.299, 4.607, 9.405], [3.804, 10.355, 7.907], [10.075, 2.012, 12.017], [2.442, 7.147, 5.57], [4.506, 8.368, 6.268], [0.769, 9.697, 7.905], [0.193, 8.203, 5.806], [5.903, 0.314, 11.65], [5.829, 7.03, 12.281], [7.91, 7.113, 7.969], [4.909, 0.551, 8.857], [4.189, 7.891, 10.652], [7.689, 4.542, 8.54], [3.948, 1.614, 9.717], [3.37, 6.848, 8.102], [4.416, 0.881, 12.198], [9.354, 6.491, 10.238], [0.347, 0.636, 11.804], [0.637, 6.362, 23.029], [0.628, 2.359, 21.461], [0.636, 4.885, 21.645], [4.135, 1.108, 23.041], [4.445, 8.768, 17.503], [4.326, 7.801, 19.342], [2.386, 5.211, 23.461], [2.601, 10.131, 17.914], [9.344, 1.197, 19.053], [3.898, 5.564, 14.227], [5.884, 3.771, 21.935], [5.887, -0.041, 23.467], [0.633, 1.104, 23.04], [7.633, 10.138, 21.646], [7.559, 9.154, 17.071], [2.141, 1.162, 19.157], [1.951, 5.851, 16.04], [8.072, 3.64, 17.705], [7.714, 2.53, 19.285], [5.882, 10.251, 17.243], [7.635, 6.36, 23.031], [4.131, 7.608, 21.453], [0.635, 10.14, 21.639], [0.516, 2.369, 19.321], [2.383, 2.401, 23.415], [7.63, 2.361, 21.455], [4.201, 2.827, 15.037], [0.792, 7.637, 15.839], [5.887, 7.651, 23.409], [7.634, 1.109, 23.039], [4.136, 10.136, 21.652], [2.385, 3.769, 21.939], [9.36, 3.725, 19.856], [6.125, 8.515, 19.756], [9.148, 1.558, 16.202], [8.926, 5.556, 16.049], [5.884, 9.022, 21.937], [9.384, 9.025, 21.925], [5.584, 4.22, 14.768], [3.879, 7.081, 12.93], [0.559, 6.055, 18.972], [4.135, 6.355, 23.036], [2.378, 7.654, 23.406], [9.377, 2.405, 23.417], [7.63, 7.61, 21.446], [0.463, 8.031, 19.068], [2.357, 3.606, 19.863], [9.386, 5.216, 23.459], [4.134, 4.884, 21.646], [4.539, 0.54, 18.637], [9.385, 7.656, 23.396], [3.992, 2.333, 19.328], [4.131, 2.357, 21.456], [2.383, 9.022, 21.931], [0.522, 9.95, 17.941], [0.509, 3.557, 17.77], [5.504, 0.059, 15.421], [7.971, 6.444, 18.915], [9.266, 5.302, 18.108], [9.386, -0.039, 23.457], [5.885, 5.209, 23.459], [9.198, 8.696, 19.759], [3.659, 3.208, 17.557], [9.15, -0.069, 17.376], [2.38, -0.041, 23.46], [6.047, 6.105, 15.67], [7.634, 4.888, 21.644], [0.637, 7.61, 21.442], [5.882, 2.402, 23.41], [9.383, 3.773, 21.94], [5.829, 3.189, 19.753], [9.891, 7.531, 17.254], [0.263, 6.831, 11.888], [2.073, 8.092, 17.298], [4.057, 6.921, 16.178], [7.879, 7.38, 15.685], [7.736, 7.728, 19.795], [0.485, 6.68, 14.029], [1.421, 4.755, 14.161], [3.597, 2.295, 16.326], [3.014, 0.826, 16.353], [10.148, 3.637, 14.81], [8.285, 3.834, 11.796], [4.501, 5.333, 10.818], [10.205, 2.183, 15.251], [2.204, 4.893, 18.074], [3.67, -0.001, 14.439], [4.036, 6.186, 18.344], [9.774, 9.415, 15.441], [7.856, 2.495, 16.574], [1.685, 9.293, 14.821], [8.794, 4.224, 15.294], [0.726, 1.212, 14.659], [7.39, 3.421, 15.308], [4.073, 8.303, 14.416], [5.256, 6.692, 10.768], [5.933, 3.83, 12.895], [2.484, 8.783, 19.716], [6.299, 9.568, 12.564]]}, "notes_on_the_results": {"known_limit": "Where our DFT code holds a lanthanide's 4f shell in the core, it uses pslibrary's PAW files with an added f projector. That projector was set by agreement with VASP, so a repeat in VASP isn't wholly independent. "}, "run_times": ["melt and quench of 2 cells with the learned potential PET-MAD, 64 runs (171 atoms): 2,297 to 5,352 s each on 4 vCPUs (AMD EPYC, Intel Xeon).", "r²SCAN relaxation in our DFT code, 128 runs (171 atoms): 134 to 730 s each on 16 vCPUs (AMD EPYC, Intel Xeon).", "HSE06 single point in our DFT code, 4 runs (171 atoms): 404 to 484 s each on 16 vCPUs (AMD EPYC)."]}